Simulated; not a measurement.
{"formula": "LaScPt2Zn2", "space_group": "P-3m1", "property": "plasma frequency and Fermi velocity", "method": {"name": "r²SCAN", "program": "The DFT code and BoltzTraP2 26.3.1", "known_error": "In our tests on 28 metals, its plasma frequencies missed the measured ones by 13% in the median and were mostly too high, most of all in the magnets Fe and FeSn, at 1.7 and 2.6 times the measured."}, "notes": ["BoltzTraP2 interpolated the bands from 523 irreducible k-points. The sums over the Fermi surface are at 300 K, without spin–orbit coupling. The plasma frequency is Drude's, unscreened. All electrons are taken to have one mean free path λ, which isn't calculated. Correlations that make electrons heavier are left out."], "values": {"plasma_frequency_eV": 4.34, "rms_fermi_velocity_1e5_m_per_s": 4.03, "resistivity_times_mean_free_path_1e-16_ohm_m2": 11.6, "lowest_plasma_frequency_eV": 3.96, "highest_plasma_frequency_eV": 4.52, "resistivity_times_mean_free_path_along_best_axis_1e-16_ohm_m2": 10.7, "resistivity_times_mean_free_path_along_worst_axis_1e-16_ohm_m2": 13.9}, "structure": {"cell": {"a": 4.422, "c": 6.974}, "sites": [["La", "1a", 0, 0, 0], ["Sc", "1b", 0, 0, 0.5], ["Pt", "2d", "1/3", "2/3", 0.2939], ["Zn", "2d", "1/3", "2/3", 0.6948]], "relaxed_in": "r²SCAN", "starting_structure": "a calculated one from the Alexandria database"}, "ground_state": {"method": "r²SCAN", "program": "dft", "energy_above_hull_meV_per_atom": 35, "magnetic_order": "none"}, "notes_on_the_results": {"notes": ["The plasma frequency is 4.52 eV in the ab plane and 3.96 along c, with a root mean square of 4.34. On their own k-mesh, these sums have 0.87 states per eV and atom at the Fermi level.", "The resistivity times λ is 10.7 × 10⁻¹⁶ Ω m² in the ab plane and 13.9 along c, with a harmonic mean of 11.6."]}, "run_times": {"this_property": ["r²SCAN single point with band energies, 2 runs (6 atoms, 450 k-points): 20 s (bands at 82 k-points) and 30 s (bands at 238 k-points) on 4 vCPUs (AMD EPYC).", "r²SCAN single point with band energies, 3 runs (6 atoms, 450 k-points): from 10 s to 13 s (both of those: bands at 320 k-points) on 16 vCPUs (AMD EPYC), summing to 33 s.", "BoltzTraP2, band interpolation and Boltzmann transport, 3 runs (6 atoms): from 8 s (5 bands, 82 irreducible k-points) to 9 s (5 bands, 523 irreducible k-points) on 4 vCPUs (AMD EPYC), summing to 26 s.", "Together these used 14 vCPU-minutes."]}}